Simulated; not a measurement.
{"formula": "Sc6PdZn5", "space_group": "Cmmm", "property": "relaxed structure and formation energy", "method": {"name": "r²SCAN", "program": "dft", "known_error": "On alloys and other crystals with few anions or none in our tests, it missed measured formation enthalpies by 0.05 eV per atom and volumes by 1.5% on average. Its competing phases and elements may have used any of our builds. Put on one zero, their energies agreed within 0.13 meV per atom in nine of ten, but about one magnetic run in fifty ended in another state."}, "notes": ["A learned potential took the relaxation's first steps, and DFT finished it. No distortion of lower symmetry was looked for, except any that an order of spins or orbitals brings, so the crystal may be unstable against one.", "The hull is built from a list of measured and predicted phases of these elements, in the same method. Most of those were relaxed by a learned potential and then loosely by DFT, which in a few left the potential's cell as it was.", "In our tests the cohesive energies of 22 transition metals missed by 0.4 eV per atom on average, and a compound carries its elements' errors in proportion.", "The states at the Fermi level are averaged over about 0.1 eV.", "A label such as Sc1 counts that element's sites, in the structure's order.", "The formation energy is relative to hcp Sc (ferromagnetic in r²SCAN, unlike the real metal; the moments lower that metal by about 40 meV per Sc atom), fcc Pd (ferromagnetic in r²SCAN, unlike the real metal; the moments lower that metal by about 10 meV per Pd atom) and hcp Zn.", "Our list of phases has no other structure of this formula, so none was compared."], "values": {"formation_energy_eV_per_atom": -0.493, "energy_above_hull_meV_per_atom": 0, "cohesive_energy_eV_per_atom": 3.46, "band_gap_eV": 0.0, "states_at_fermi_level_per_eV_per_atom": 0.67, "unenhanced_sommerfeld_coefficient_mJ_per_K2_per_mol_of_atoms": 1.59, "density_g_per_cm3": 5.3, "volume_Å3_per_atom": 18.35, "magnetic_order": "none", "dimensions_of_bonding": 3, "is_polar": false, "nearest_neighbours_Å": {"Sc–Zn": 2.85, "Sc–Pd": 2.86}, "neighbours": {"Sc1": "2 Pd at 2.87 Å, 6 Zn (4 at 2.89 and 2 at 2.90 Å) and 6 Sc (1 at 3.29, 4 at 3.31 and 1 at 3.35 Å)", "Sc2": "7 Zn (1 at 2.85, 1 at 2.87 and 5 at 2.88 Å), 1 Pd at 2.86 Å and 6 Sc (3 at 3.31, 1 at 3.33 and 2 at 3.35 Å)", "Pd": "8 Sc (4 at 2.86 and 4 at 2.87 Å) and 6 Zn (2 at 3.32 and 4 at 3.35 Å)", "Zn1": "8 Sc (4 at 2.87 and 4 at 2.89 Å), 2 Pd at 3.32 Å and 4 Zn at 3.33 Å", "Zn2": "8 Sc (2 at 2.85, 4 at 2.88 and 2 at 2.90 Å), 4 Zn (2 at 3.26 and 2 at 3.32 Å) and 2 Pd at 3.35 Å", "Zn3": "8 Sc (6 at 2.88 and 2 at 2.89 Å) and 6 Zn (2 at 3.31, 2 at 3.32 and 2 at 3.33 Å)"}, "lowest_mixture_of_other_formulas": [{"formula": "Sc4PdZn3", "space_group": "P4/mmm", "share_of_atoms": 0.667, "formation_energy_eV_per_atom": -0.535, "structure_is_from": "Alexandria"}, {"formula": "ScZn", "space_group": "Pm-3m", "share_of_atoms": 0.333, "formation_energy_eV_per_atom": -0.407, "structure_is_from": "the Materials Project"}], "energy_above_that_mixture_meV_per_atom": -1}, "structure": {"cell": {"a": 4.704, "b": 14.088, "c": 6.644}, "sites": [["Sc", "4k", 0, 0, 0.2479], ["Sc", "8n", 0, 0.3345, 0.2492], ["Pd", "2b", 0.5, 0, 0], ["Zn", "2c", 0.5, 0, 0.5], ["Zn", "4i", 0, 0.1697, 0], ["Zn", "4j", 0, 0.1676, 0.5]], "relaxed_in": "r²SCAN", "before_relaxation": {"source": "a calculated one from the Alexandria database", "space_group": "Cmmm", "cell": {"a": 4.723, "b": 14.166, "c": 6.689}, "sites": [["Sc", "4k", 0, 0, 0.2479], ["Sc", "8n", 0, 0.3345, 0.2495], ["Pd", "2b", 0.5, 0, 0], ["Zn", "2c", 0.5, 0, 0.5], ["Zn", "4i", 0, 0.1701, 0], ["Zn", "4j", 0, 0.1672, 0.5]]}}, "notes_on_the_results": {"notes": ["The relaxed crystal is itself among the listed phases, one from Alexandria.", "No lower state came from starting with parallel or opposed spins."]}, "run_times": {"relaxation_and_ground_state": ["The learned potential PET-MAD, first guess at the structure, which DFT may not use (12 atoms): 13 s on 4 vCPUs (AMD EPYC).", "r²SCAN single point, 8 runs (12 atoms): from 12 s (144 k-points, light settings) to 32 s (144 k-points, spin-polarised, light settings) on 4 vCPUs (AMD EPYC), summing to 2.9 min.", "r²SCAN single point, 3 runs: from 11 s (12 atoms, 432 k-points) to 19 s (24 atoms, 72 k-points, spin-polarised, light settings) on 16 vCPUs (AMD EPYC), summing to 45 s.", "r²SCAN relaxation (12 atoms, 162 k-points, 5 steps): 16 s on 16 vCPUs (AMD EPYC).", "r²SCAN single point with band energies (12 atoms, 192 k-points, bands at 188 k-points): 10 s on 16 vCPUs (AMD EPYC).", "Together these used 31 vCPU-minutes."]}}